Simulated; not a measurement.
{"formula": "Ac5NpN6", "space_group": "C2/m", "property": "relaxed structure and formation energy", "method": {"name": "r²SCAN", "program": "dft", "known_error": "On compounds of Pa to Cm in our tests, with or without rVV10, it missed over 50 measured formation enthalpies by 0.07 to 0.08 eV per atom and 147 volumes by 2.2% on average."}, "notes": ["A learned potential took the relaxation's first steps, and DFT finished it. No distortion of lower symmetry was looked for, except any that an order of spins or orbitals brings, so the crystal may be unstable against one.", "The values with spin–orbit coupling rest on a further run, with no atom moved and the spins started along c. All the others leave it out. With Pa to Cm we haven't tested the coupling's effect on the formation energy against measurement, and it can differ much between functionals and between programs.", "The hull is built from a list of measured and predicted phases of these elements, in the same method. Most of those were relaxed by a learned potential and then loosely by DFT, which in a few left the potential's cell as it was.", "In our tests the cohesive energies of Th to Cm missed by up to 1 eV per atom.", "The states at the Fermi level are averaged over about 0.1 eV.", "A label such as Ac1 counts that element's sites, in the structure's order.", "The formation energy is relative to fcc Ac, α-Np and N₂ molecules.", "Our list of phases has no other structure of this formula, so none was compared.", "A partly filled 5f shell has several states in r²SCAN, and a calculation can end in one that is up to 0.1 eV per atom above the lowest, with another gap and another ranking of the magnetic orders. In our tests, r²SCAN's volumes for metals with moments on uranium, plutonium or americium ran from 6% too small to 15% too large.", "The moments on neptunium are the spins alone, without the orbital moment, which opposes the spin and is usually as large or larger. The real moments on neptunium, and their order, may be quite different, and in many such metals they vanish.", "Actinium and neptunium have no stable isotopes, so this crystal is radioactive.", "DFT can miss strong correlation in the 5f bands of neptunium, so the real states at the Fermi level may be quite different.", "r²SCAN can give a metal moments that are too large, or that the real one lacks, and can choose the wrong order."], "caution": "Some of these results are doubtful; see the notes after them.", "values": {"formation_energy_eV_per_atom": -1.321, "energy_above_hull_meV_per_atom": 14, "cohesive_energy_eV_per_atom": 5.55, "band_gap_eV": 0.0, "states_at_fermi_level_per_eV_per_atom": 0.27, "unenhanced_sommerfeld_coefficient_mJ_per_K2_per_mol_of_atoms": 0.63, "density_g_per_cm3": 10.25, "volume_Å3_per_atom": 19.66, "magnetic_order": "ferromagnetic", "kind_of_order_is_decided_in_this_method": false, "net_moment_μB_per_formula_unit": 3.02, "formation_energy_with_spin_orbit_eV_per_atom": -1.33, "band_gap_with_spin_orbit_eV": 0.0, "states_at_fermi_level_with_spin_orbit_per_eV_per_atom": 0.28, "dimensions_of_bonding": 3, "is_polar": false, "nearest_neighbours_Å": {"Np–N": 2.29, "Ac–N": 2.6}, "neighbours": {"Ac1": "6 N (4 at 2.73 and 2 at 2.82 Å), 10 Ac (4 at 3.79, 4 at 3.81 and 2 at 3.89 Å) and 2 Np at 3.82 Å [AcN₆ octahedron, angles 73 to 107°]", "Ac2": "6 N (2 at 2.60, 2 at 2.71 and 2 at 3.16 Å), 10 Ac at 3.69 to 3.89 Å and 2 Np at 3.77 Å [AcN₆ octahedron, uneven bonds, angles 80 to 97°]", "Ac3": "6 N (2 at 2.72, 2 at 2.75 and 2 at 2.76 Å), 9 Ac (2 at 3.81, 5 at 3.82 and 2 at 3.84 Å) and 3 Np (2 at 3.82 and 1 at 3.83 Å) [AcN₆ octahedron, angles 73 to 99°]", "Np": "6 N (4 at 2.29 and 2 at 2.56 Å) and 12 Ac (4 at 3.77, 6 at 3.82 and 2 at 3.83 Å) [NpN₆ octahedron, uneven bonds]", "N1": "1 Np at 2.56 Å and 5 Ac (2 at 2.60, 2 at 2.76 and 1 at 2.82 Å)", "N2": "1 Np at 2.29 Å and 5 Ac (4 at 2.71 to 2.75 and 1 at 3.16 Å)"}, "lowest_mixture_of_other_formulas": [{"formula": "AcN", "space_group": "P6_3mc", "share_of_atoms": 0.833, "formation_energy_eV_per_atom": -1.291, "structure_is_from": "the Materials Project"}, {"formula": "NpN", "space_group": "Fm-3m", "share_of_atoms": 0.167, "formation_energy_eV_per_atom": -1.555, "structure_is_from": "the Materials Project"}], "energy_above_that_mixture_meV_per_atom": 14}, "structure": {"cell": {"a": 6.612, "b": 11.479, "c": 6.585, "beta": 109.26}, "sites": [["Ac", "2a", 0, 0, 0], ["Ac", "4g", 0, 0.3392, 0], ["Ac", "4h", 0, 0.1663, 0.5], ["Np", "2d", 0, 0.5, 0.5], ["N", "4i", 0.2726, 0, 0.748], ["N", "8j", 0.2124, 0.3591, 0.713]], "relaxed_in": "r²SCAN", "before_relaxation": {"source": "a guess, made by putting other elements into another crystal's structure, and relaxing or resizing it with learned potentials", "space_group": "C2/m", "cell": {"a": 6.625, "b": 11.463, "c": 6.605, "beta": 109.3}, "sites": [["Ac", "2a", 0, 0, 0], ["Ac", "4g", 0, 0.338, 0], ["Ac", "4h", 0, 0.1666, 0.5], ["Np", "2d", 0, 0.5, 0.5], ["N", "4i", 0.2705, 0, 0.7479], ["N", "8j", 0.2176, 0.3546, 0.7195]]}}, "notes_on_the_results": {"notes": ["Through their 6 N, Ac1 and Ac2 each share edges with 10 Ac and 2 Np, and corners with 4 Ac (Ac–N–Ac 163 to 174°) and 2 Np. Through its 6 N, Ac3 shares edges with 9 Ac and 3 Np, and corners with 6 Ac (Ac–N–Ac 163 to 174°). Through its 6 N, Np shares edges with 12 Ac, and corners with 6 Ac.", "The relaxed crystal is itself among the listed phases, one built by analogy with a form of Nd₅NpN₆.", "The magnetic order is undecided, since the lowest states are too close to rank with confidence."]}, "run_times": {"relaxation_and_ground_state": ["The learned potential PET-OMat, first guess at the structure, which DFT may not use (12 atoms): 13 s on 4 vCPUs (Intel Xeon).", "r²SCAN single point, 2 runs (12 atoms): 53 s (36 k-points, spin-polarised) and 59 s (192 k-points, light settings) on 4 vCPUs (Intel Xeon).", "r²SCAN single point, 12 runs (spin-polarised): from 27 s (24 atoms, 96 k-points, light settings) to 7.0 min (48 atoms, 112 k-points) on 16 vCPUs, summing to 19 min.", "r²SCAN relaxation, 4 runs (spin-polarised): from 2.9 min (12 atoms, 192 k-points, 11 steps) to 24 min (48 atoms, 112 k-points, 6 steps) on 16 vCPUs, summing to 45 min.", "r²SCAN single point with band energies (12 atoms, 448 k-points, bands at 282 k-points, spin-polarised): 71 s on 16 vCPUs (AMD EPYC).", "r²SCAN single point with density of states (12 atoms, 100 k-points, 800-point k-mesh for the density of states, spin-polarised): 31 s on 16 vCPUs (AMD EPYC).", "r²SCAN+SOC single point with density of states (12 atoms, 100 k-points, 800-point k-mesh for the density of states): 7.3 min on 16 vCPUs (Intel Xeon).", "Together these used 19 vCPU-hours."]}}